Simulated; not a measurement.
{"formula": "AcMn2PaO8", "space_group": "I-4", "property": "Bader charges", "method": {"name": "r²SCAN+U (U = 1.7 eV on Mn), with Bader's analysis of the density", "program": "our DFT code", "known_error": "In our tests on over 100 crystals, our DFT code's and VASP's mean charges of an element differed by 0.01 e in the median, and by about 0.3 e at most, in perchlorates, where our DFT code's match a calculation with all the electrons."}, "notes": ["Sites are numbered by element in the order of the structure's list, and are given only where an element's atoms differ by 0.05 e or more.", "A Bader charge is not an oxidation state: in a salt it's usually smaller, and in an alloy it also counts how the atoms share the space.", "Our own script averages the atoms' charges, and gives any maximum of the density on a bond between two like atoms of a non-metal or metalloid to those atoms.", "The values leave out spin–orbit coupling.", "The remaining notes are on the crystal's structure and ground state.", "Few compounds of Pa have been made, so a missing competing phase is likelier than usual.", "In our tests on oxides, the gap in r²SCAN with a U missed measured ones by 0.5 eV on average, and was about as often too wide as too narrow.", "With spin–orbit coupling a gap in r²SCAN+U is usually too narrow, so it needn't be nearer the real one than the gap without.", "r²SCAN+U can choose the wrong magnetic order, or give one to a crystal that really has none."], "values": {"mean_charges_e": {"Mn": 1.91, "Ac": 2.37, "Pa": 3.02, "O": -1.15}, "charges_of_unlike_sites_e": {"Mn1": 2.02, "Mn2": 1.81, "O1": -1.08, "O2": -1.22}, "mean_basin_volumes_Å3": {"Mn": 8.6, "Ac": 20.5, "Pa": 15.1, "O": 13.5}}, "structure": {"cell": {"a": 5.223, "c": 11.815}, "sites": [["Mn", "2a", 0, 0, 0], ["Mn", "2c", 0, 0.5, 0.25], ["Ac", "2b", 0, 0, 0.5], ["Pa", "2d", 0, 0.5, 0.75], ["O", "8g", 0.1305, 0.2427, 0.9238], ["O", "8g", 0.1762, 0.7873, 0.3101]], "relaxed_in": "r²SCAN+U (U = 1.7 eV on Mn)", "starting_structure": "a calculated one from the Alexandria database"}, "ground_state": {"method": "r²SCAN+U", "program": "our DFT code", "energy_above_hull_meV_per_atom": 203, "magnetic_order": "antiferromagnetic"}, "run_times": {"this_property": ["Our DFT code, r²SCAN+U single point with Bader charges (24 atoms, 128 k-points, spin-polarised): 97 s on 16 vCPUs (Intel Xeon)."]}}